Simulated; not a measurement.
{"formula": "C10H10Br2Cl4CoN2", "space_group": "P-1", "property": "magnetic ground state among collinear orders", "method": {"name": "r²SCAN+rVV10", "program": "dft", "known_error": "On insulators without a U in our tests, it told rightly whether a magnet has a net moment or is an antiferromagnet in 124 of 135, missed measured ordered moments by 0.4 μB on average, and gave an order to 9 of 22 that really have none. Its competing phases and elements may have used any of our builds. Put on one zero, their energies agreed within 0.13 meV per atom in nine of ten, but about one magnetic run in fifty ended in another state."}, "notes": ["The moments are spins alone, and a site's is that within a sphere whose radius is about 0.4 of its atom's shortest bond.", "A label such as Cl1 counts that element's sites, in the structure's order.", "Without a U, the gap in r²SCAN+rVV10 of a compound with moments on an open d shell can be several times too narrow."], "caution": "Some of these results are doubtful; see the notes after them.", "values": {"magnetic_order": "ferromagnetic", "kind_of_order_is_decided_in_this_method": false, "net_moment_μB_per_formula_unit": 3.0, "magnetisation_T": 0.087, "site_moments_μB": {"Co": 2.49, "Cl1": 0.05, "Cl2": 0.06, "Cl3": 0.06, "Cl4": 0.07}}, "structure": {"cell": {"a": 6.754, "b": 8.965, "c": 13.426, "alpha": 86.11, "beta": 84.1, "gamma": 86.61}, "sites": [["N", "2i", 0.0693, 0.3627, 0.1096], ["N", "2i", 0.1556, 0.2805, 0.6008], ["H", "2i", 0.0593, 0.9383, 0.1101], ["H", "2i", 0.0657, 0.1235, 0.3541], ["H", "2i", 0.0759, 0.4767, 0.1108], ["H", "2i", 0.112, 0.594, 0.4001], ["H", "2i", 0.1779, 0.3174, 0.6705], ["H", "2i", 0.2179, 0.629, 0.8206], ["H", "2i", 0.3576, 0.0711, 0.0335], ["H", "2i", 0.3553, 0.3511, 0.0382], ["H", "2i", 0.3704, 0.0464, 0.4347], ["H", "2i", 0.4213, 0.1561, 0.6005], ["Co", "2i", 0.4222, 0.6566, 0.2061], ["C", "2i", 0.0112, 0.673, 0.4405], ["C", "2i", 0.0459, 0.7286, 0.5302], ["C", "2i", 0.0616, 0.0592, 0.1094], ["C", "2i", 0.0964, 0.7023, 0.8501], ["C", "2i", 0.0905, 0.1687, 0.4244], ["C", "2i", 0.1019, 0.8559, 0.8495], ["C", "2i", 0.2283, 0.1328, 0.0671], ["C", "2i", 0.2302, 0.2865, 0.0683], ["C", "2i", 0.2617, 0.1244, 0.4702], ["C", "2i", 0.2921, 0.1823, 0.5596], ["Br", "2i", 0.2806, 0.6634, 0.5883], ["Br", "2i", 0.3369, 0.9463, 0.7957], ["Cl", "2i", 0.2384, 0.3461, 0.816], ["Cl", "2i", 0.2909, 0.6743, 0.058], ["Cl", "2i", 0.2968, 0.8569, 0.291], ["Cl", "2i", 0.3388, 0.4414, 0.2925]], "relaxed_in": "r²SCAN+rVV10", "starting_structure": "a measured one from the Crystallography Open Database"}, "ground_state": {"method": "r²SCAN+rVV10", "program": "dft", "energy_above_hull_meV_per_atom": 209}, "notes_on_the_results": {"notes": ["The lowest orders that were compared lie within 1 meV per magnetic atom of each other, so in this method the crystal would order only below about 10 K, if at all, unless other pairs of spins couple more strongly.", "The magnetic order is undecided, since the lowest states are too close to rank with confidence. One of them has opposed spins and no net moment, and the values are for another.", "This is the lowest state found from 17 collinear starts. With the full k-points, and relaxed only where that promised a gain, the best other state, in which the share of Co–Co pairs that are opposed is all at 6.34 Å, all at 8.04 Å and all at 8.34 Å, lies within 0.1 meV per Co of it."]}}